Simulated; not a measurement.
{"formula": "SnS", "space_group": "P3m1", "property": "refractive index and optical absorption", "method": {"name": "r²SCAN+rVV10 by independent particles, moved to HSE06's gap, without excitons, local fields, phonons or spin–orbit coupling", "program": "dft", "known_error": "In our tests on 54 crystals with direct gaps over 1.2 eV, it missed the refractive index measured below the gap by 3% on average, while Abbe numbers were about a quarter too high, and absorption near the edge was often only half the measured."}, "notes": ["Local fields would lower the index and the absorption most for light polarised perpendicular to its layers. In our tests on four layered semiconductors, that index less the one within the layers was 0.2 to 0.6 too high, so a large birefringence may be half the real one, and a small one many times too small or of the wrong sign."], "caution": "Some of these results are doubtful; see the notes after them.", "values": {"refractive_index_at_long_wavelengths": 2.9, "electronic_permittivity": 8.42, "refractive_index_at_589_nm": 3.39, "refractive_index_at_589_nm_by_polarisation": {"across c": 3.37, "along c": 3.43}, "birefringence_at_long_wavelengths": 0.053, "birefringence_at_589_nm": 0.064, "abbe_number": null, "onset_of_direct_absorption_at_1_per_μm_eV": 2.01, "onset_above_band_gap_eV": 1.34, "onset_of_direct_absorption_at_10_per_μm_eV": 2.51, "direct_absorption_at_589_nm_per_μm": 1.2, "efficiency_of_an_ideal_solar_cell_0.5_μm_thick_by_direct_absorption_percent": 4.7}, "measured": ["Measured on SnS (Pnma): electronic permittivity 14 (single crystal, along c, 300 K, oscillator fit to polarised far-infrared reflectivity).", "Measured on SnS (Pnma): electronic permittivity 19 (single crystal, along b, 300 K, oscillator fit to polarised far-infrared reflectivity).", "Measured on SnS (orthorhombic): refractive index 3.6 (single crystal, infrared, extrapolated to zero wavelength, excluding lattice and free-carrier parts, infrared reflection)."], "structure": {"cell": {"a": 3.754, "c": 4.534}, "sites": [["Sn", "1a", 0, 0, 0], ["S", "1b", "1/3", "2/3", 0.3229]], "relaxed_in": "r²SCAN+rVV10", "starting_structure": "a calculated one from the Alexandria database"}, "ground_state": {"method": "r²SCAN+rVV10", "program": "dft", "energy_above_hull_meV_per_atom": 112, "magnetic_order": "none"}, "notes_on_the_results": {"notes": ["Every transition is moved up by 0.24 eV, which makes the least direct gap 1.84 eV, as in HSE06. The band gap in HSE06 is 0.67 eV, and without phonons nothing is absorbed between the two.", "The transition across r²SCAN+rVV10's least direct gap, at A, is allowed: its Kane energy 2|p|²/m is 2.38 eV, as a mean over polarisations (0.00 across c and 7.1 along c).", "Some polarisation reaches 1 per μm at 1.86 eV, and at 2.43 eV all of them do, a spread of 0.56 eV. By axis, it is first reached at 2.43 eV across c and 1.86 eV along c.", "Up to 9 eV, the mean ε₂, smoothed by 0.1 eV, has peaks of 14 at 3.5 eV and 17 at 5.1 eV.", "Light of 589 nm lies above the direct gap, so the index there is the real part of a complex one, which we haven't tested and which can change fast with the wavelength. The mean index rises by 0.7098 from 656 to 486 nm, for an Abbe number of 3.4, which doesn't count, since the crystal absorbs at or near those wavelengths.", "Sunlight (AM1.5G) offers 61.1 mA/cm² above the band gap of 0.67 eV, of which a film 500 nm thick on a mirror, with no reflection at its front, absorbs 14.3 by direct transitions. With only the radiative loss of a perfect absorber with that gap, a film's efficiency would be 4.7%. With so indirect a gap a real film also absorbs with a phonon's help, as silicon does, and could be far more efficient.", "Spin–orbit coupling, which is left out, narrows the band gap by 0.08 eV, but hardly changes the least direct one.", "The onsets share the error of HSE06's gap. In our tests on 27 semiconductors to which it gave under 1 eV, HSE06 missed the measured gap by 0.2 eV on average.", "The remaining notes are on the crystal's structure and ground state.", "The crystal lies 112 meV per atom above another structure of this formula, a measured one (COD 8104281) in space group Pnma.", "In r²SCAN+rVV10, a gap as narrow as this crystal's is often half the real one, or less."]}, "run_times": {"this_property": ["HSE06 single point with band energies (2 atoms, 288 k-points, bands at 1 k-point): 10 s on 16 vCPUs (Intel Xeon).", "r²SCAN+rVV10 single point with independent-particle optics (2 atoms, 800 k-points, 21 bands, k·p interpolation between the k-points): 17 s on 4 vCPUs (Intel Xeon).", "r²SCAN+rVV10 single point with independent-particle optics (2 atoms, 800 k-points, 1 k-point for the optics, 5 empty bands): 14 s on 4 vCPUs (Intel Xeon).", "Together these used 4.7 vCPU-minutes."]}}